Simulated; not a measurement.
{"formula": "FePt5", "space_group": "P-62m", "property": "optical response and colour of a metal", "method": {"name": "r²SCAN", "program": "dft", "known_error": "In our tests on 21 metals, its reflectance near 633 nm missed the measured one by 4 percentage points in the median, but by 19 to 28 in copper, TiN and AuAl₂, and in an earlier test by 38 in VN."}, "notes": ["The spectrum is that of independent particles, without local fields or spin–orbit coupling. The free electrons' damping isn't calculated, but taken as 0.1 eV. The transitions between bands are smeared by 0.1 eV, and their lifetimes, which would smooth peaks and dips, are left out.", "A reflectance is a flat surface's at normal incidence, and the colour is that of its mirror reflection in daylight. They and ε are means over polarisations. The film is free-standing and has that mean ε, and the sunlight is AM1.5G. The sphere is far smaller than the wavelength, and a value for a range is a mean over photon energy.", "These are the figures of the magnetic order that is given, and can change much with that order. The plasma energy and colour can be far off if the moments are false.", "The lowest plasmon is taken as the first energy at which ε₁ rises through zero with an ε₂ under 2, or under 5 if that zero is sharp.", "The remaining notes are on the crystal's structure and ground state.", "r²SCAN puts the magnetic metals Cr, Fe and Co too low in energy beside many of their compounds, so one that has been made can seem unstable, most of all where that element is among its competing phases.", "r²SCAN can give a metal moments that are too large, or that the real one lacks, and can choose the wrong order."], "values": {"unscreened_plasma_energy_of_free_electrons_eV": 5.05, "least_unscreened_plasma_energy_over_polarisations_eV": 4.94, "polarisation_of_plasmon_and_onset": "none, as they are those of the mean ε", "lowest_plasmon_eV": null, "interband_onset_eV": null, "reflectance_percent": {"450 nm": 61, "550 nm": 66, "633 nm": 69, "650 nm": 70}, "permittivity_at_633_nm": {"ε1": -14, "ε2": 25}, "interband_ε2": {"0.5 eV": 123, "0.75 eV": 85, "1 eV": 58, "1.25 eV": 52, "1.5 eV": 41, "2 eV": 24, "3 eV": 15, "5 eV": 6.2}, "plasmonic_quality_−ε1/ε2_at_633_nm": 0.58, "colour_CIELAB": {"L*": 85, "a*": 2, "b*": 4, "C*": 5}, "sunlight_absorbed_by_an_opaque_piece_percent": 29, "daylight_through_a_10_nm_film_percent": 18, "width_of_hyperbolic_range_eV": 0.0, "absorption_of_a_small_sphere_in_water_um2_per_um3": {"400 to 700 nm": 13, "700 to 1350 nm": 2.8}, "mean_interband_ε2_from_800_to_2500_nm": 68}, "structure": {"cell": {"a": 4.789, "c": 4.523}, "sites": [["Fe", "1a", 0, 0, 0], ["Pt", "2c", "1/3", "2/3", 0], ["Pt", "3g", 0.3325, 0, 0.5]], "relaxed_in": "r²SCAN", "starting_structure": "a calculated one from the Alexandria database"}, "ground_state": {"method": "r²SCAN", "program": "dft", "energy_above_hull_meV_per_atom": 82, "magnetic_order": "ferromagnetic"}, "notes_on_the_results": {"notes": ["The free electrons' plasma energy is 5.05 eV (5.1 across c and 4.9 along c). The mean ε₁ first rises through zero at 6.68 eV, but with an ε₂ of 3.7 that is too damped to count as a plasmon. With such a loss a zero counts only if its width is under a fifth of its energy, and this one's width is 3.47 eV. The mean ε has no plasmon up to 24 eV.", "The mean ε₂ of the transitions between bands is already over 1 at 0.3 eV, the lowest energy that is looked at, so no onset is given.", "At 633 nm, depending on the polarisation, it reflects 68% across c and 73% along c, a contrast of 5 points.", "The absorption of a small sphere of it in water has no strong, clear peak between 0.5 and 5 eV, but rises to 86 μm² per μm³ by 5 eV. The sphere's plasmon needs ε₁ near −3.5 and a small ε₂.", "From 6.65 eV to 6.78 eV, ε₁ is negative for one polarisation and positive for another. But to count as hyperbolic it has to be larger in size than ε₂ in both, and no such range is 0.05 eV wide. Within that stretch it comes nearest at 6.71 eV, where ε is 0.15 + 3.8i across c and −0.13 + 3.6i along c.", "The remaining notes are on the crystal's structure and ground state.", "The crystal lies 82 meV per atom above another structure of this formula, one from OQMD in space group Cmmm."]}, "run_times": {"this_property": ["r²SCAN single point with independent-particle optics (6 atoms, 11×11×11 k-mesh, 115 bands, k·p interpolation between the k-points, spin-polarised): 2.9 min on 4 vCPUs (AMD EPYC)."]}}